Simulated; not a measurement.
{"series": "Loss of NMe2 from Sn(NMe2)ₙCl₄₋ₙ as a radical, in the gas", "what_changes": "the number of NMe2 ligands, n", "about": "These values are gathered from the members' own records, and the series may have further members that aren't given here. A pair of members is compared in the methods that have both. The methods disagree on it if two put it in opposite orders, each by more than any stated margin, and it's otherwise too close to tell if one is within that margin. Signs are counted likewise. A percentage is null where the mean size is within the margin. Agreement between methods doesn't show that they're right.", "quantities": [{"quantity": "the reaction's enthalpy at 298 K, in kJ/mol", "methods_and_checks": ["Single points, in Gaussian bases, on PBE0-D3(BJ) structures, with shared vibrational and spin–orbit terms. CCSD(T) is in a triple-zeta basis, with MP2's correction to quadruple zeta. A member may never have been made. The check that follows covers only the members that are marked as within it. On 36 measured main-group bond enthalpies (nearly all to H, halogens or alkyls, and none of them to Ga or In), ωB97M-V is off by a mean of 10 kJ/mol (3.1%), and passes the marks that were set beforehand."], "members": [{"member": "SnCl3(NMe2)", "ωB97M-V": 243.0, "PBE0-D3(BJ)": 228.3, "r²SCAN-D4": 213.9, "ωB97M(2)": 256.8, "CCSD(T)": 256.0}, {"member": "SnCl2(NMe2)2", "ωB97M-V": 216.8, "PBE0-D3(BJ)": 196.7, "r²SCAN-D4": 174.0, "ωB97M(2)": 231.5, "CCSD(T)": 227.2}, {"member": "SnCl(NMe2)3", "note": "The DFT code warned of SnCl(NMe2)2 in CCSD(T) (reference not lowest), so that method's value is less sure.", "ωB97M-V": 236.3, "PBE0-D3(BJ)": 208.2, "r²SCAN-D4": 179.4, "ωB97M(2)": 243.9, "CCSD(T)": 240.3}, {"member": "Sn(NMe2)4", "ωB97M-V": 238.3, "PBE0-D3(BJ)": 210.8, "r²SCAN-D4": 179.6, "ωB97M(2)": 243.9, "CCSD(T)": 243.3}], "agreement": {"margin": 4.0, "all methods": {"on_each_member's_sign": {"agree": 4, "disagree": 0}, "on_each_pair's_order": {"agree": 5, "disagree": 0, "too_close_to_tell": 1}}, "PBE0-D3(BJ) against ωB97M-V": {"on_each_member's_sign": {"agree": 4, "disagree": 0}, "on_each_pair's_order": {"agree": 5, "disagree": 0, "too_close_to_tell": 1}, "mean_difference": -22.6, "mean_absolute_difference_as_percent_of_the_mean_size": 9.7, "mean_absolute_difference_in_changes_between_members_as_percent_of_their_mean_size": 59.1}, "r²SCAN-D4 against ωB97M-V": {"on_each_member's_sign": {"agree": 4, "disagree": 0}, "on_each_pair's_order": {"agree": 5, "disagree": 0, "too_close_to_tell": 1}, "mean_difference": -46.9, "mean_absolute_difference_as_percent_of_the_mean_size": 20.1, "mean_absolute_difference_in_changes_between_members_as_percent_of_their_mean_size": 127.7}, "ωB97M(2) against ωB97M-V": {"on_each_member's_sign": {"agree": 4, "disagree": 0}, "on_each_pair's_order": {"agree": 5, "disagree": 0, "too_close_to_tell": 1}, "mean_difference": 10.4, "mean_absolute_difference_as_percent_of_the_mean_size": 4.5, "mean_absolute_difference_in_changes_between_members_as_percent_of_their_mean_size": 41.6}, "CCSD(T) against ωB97M-V": {"on_each_member's_sign": {"agree": 4, "disagree": 0}, "on_each_pair's_order": {"agree": 5, "disagree": 0, "too_close_to_tell": 1}, "mean_difference": 8.1, "mean_absolute_difference_as_percent_of_the_mean_size": 3.5, "mean_absolute_difference_in_changes_between_members_as_percent_of_their_mean_size": 40.2}}}, {"quantity": "the length of the bond that breaks, in Å", "methods_and_checks": ["Relaxed in PBE0-D3(BJ), in the DFT code. On 33 measured gas-phase bond lengths, PBE0-D3(BJ) is off by a mean of 0.009 Å (0.5%), and passes the marks that were set beforehand."], "members": [{"member": "SnCl3(NMe2)", "PBE0-D3(BJ)": 1.996}, {"member": "SnCl2(NMe2)2", "PBE0-D3(BJ)": 1.998}, {"member": "SnCl(NMe2)3", "PBE0-D3(BJ)": 2.006}, {"member": "Sn(NMe2)4", "PBE0-D3(BJ)": 2.023}]}]}